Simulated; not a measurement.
{"formula": "SrVAsO6", "space_group": "P-31c", "property": "relaxed structure and formation energy", "method": {"name": "r²SCAN", "program": "dft", "known_error": "On oxides and halides in our tests, it missed measured formation enthalpies by 0.07 eV per atom and volumes by 1% on average. Its competing phases and elements may have used any of our builds. Put on one zero, their energies agreed within 0.13 meV per atom in nine of ten, but about one magnetic run in fifty ended in another state."}, "notes": ["The hull is built from a list of measured and predicted phases of these elements, in the same method. Most of those were relaxed by a learned potential and then loosely by DFT, which in a few left the potential's cell as it was.", "In our tests the cohesive energies of 22 transition metals missed by 0.4 eV per atom on average, and a compound carries its elements' errors in proportion.", "Our list of phases has no other structure of this formula, so none was compared.", "The gap in r²SCAN is typically 20 to 30% too narrow, by our tests."], "caution": "Some of these results are doubtful; see the notes after them.", "structure": {"cell": {"a": 4.949, "c": 10.742}, "sites": [["Sr", "2b", 0, 0, 0], ["V", "2c", "1/3", "2/3", 0.25], ["As", "2d", "2/3", "1/3", 0.25], ["O", "12i", 0.0063, 0.3917, 0.653]], "relaxed_in": "r²SCAN", "before_relaxation": {"source": "a calculated one from the Alexandria database", "space_group": "P-31c", "cell": {"a": 5.033, "c": 10.841}, "sites": [["Sr", "2b", 0, 0, 0], ["V", "2c", "1/3", "2/3", 0.25], ["As", "2d", "2/3", "1/3", 0.25], ["O", "12i", 0.006, 0.3905, 0.6523]]}}, "values": {"formation_energy_eV_per_atom": -2.32, "energy_above_hull_meV_per_atom": 58, "cohesive_energy_eV_per_atom": 5.25, "band_gap_eV": 1.99, "gap_is_direct": false, "least_direct_gap_eV": 2.03, "density_g_per_cm3": 4.51, "volume_Å3_per_atom": 12.66, "magnetic_order": "none", "dimensions_of_bonding": 3, "is_polar": false, "nearest_neighbours_Å": {"As–O": 1.83, "V–O": 1.87, "Sr–O": 2.53}, "neighbours": {"Sr": "6 O at 2.53 Å [SrO₆ octahedron, angles 82 to 98°]", "V": "6 O at 1.87 Å [VO₆ octahedron, angles 78 to 100°]", "As": "6 O at 1.83 Å [AsO₆ octahedron, angles 80 to 100°]", "O": "1 As at 1.83 Å, 1 V at 1.87 Å (As–O–V 101°) and 1 Sr at 2.53 Å"}, "shortest_distances_of_other_pairs_Å": {"Sr–V": 3.92}, "lowest_mixture_of_other_formulas": [{"formula": "SrAs2O6", "space_group": "P6_3/mcm", "share_of_atoms": 0.5, "formation_energy_eV_per_atom": -1.934, "structure_is_from": "the Materials Project"}, {"formula": "SrV2O6", "space_group": "Pnma", "share_of_atoms": 0.5, "formation_energy_eV_per_atom": -2.821, "structure_is_from": "the Materials Project"}], "energy_above_that_mixture_meV_per_atom": 58}, "notes_on_the_results": {"notes": ["A learned potential took the relaxation's first steps, and DFT finished it. Its relaxation looked for no distortion of lower symmetry, except any that an order of spins or orbitals brings. A separate calculation of its harmonic phonons, in the same method, gave an imaginary mode. That may mean that the crystal would distort at 0 K. These values are for the structure as given.", "Through its 6 O, Sr shares corners with 6 V and 6 As. Through its 6 O, V shares edges with 3 As, and corners with 6 Sr. Through its 6 O, As shares edges with 3 V, and corners with 6 Sr.", "The formation energy is relative to fcc Sr (ferromagnetic in r²SCAN, unlike the real metal; the moments lower that metal by about 8 meV per Sr atom), bcc V, black As (not its usual form) and O₂ molecules.", "No moments survive from a start with parallel spins.", "The band gap is indirect, from a point near k = (0.43, 0, 0) to Γ. The least direct gap lies at Γ. Here k is in the reciprocal axes of the conventional cell."]}, "run_times": {"relaxation_and_ground_state": ["The learned potential PET-OMat, first guess at the structure, which DFT may not use (18 atoms): 6 s on 4 vCPUs (Intel Xeon).", "r²SCAN single point, 2 runs (18 atoms): 12 s (48 k-points, spin-polarised) and 17 s (256 k-points) on 4 vCPUs (AMD EPYC).", "r²SCAN relaxation (18 atoms, 48 k-points, 6 steps): 14 s on 4 vCPUs (AMD EPYC).", "r²SCAN single point with band energies (18 atoms, 48 k-points, bands at 54 k-points): 7 s on 16 vCPUs (AMD EPYC).", "r²SCAN single point with band energies (18 atoms, 48 k-points, bands at 24 k-points): 11 s on 4 vCPUs (AMD EPYC).", "Together these used 5.9 vCPU-minutes."]}}